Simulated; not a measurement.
{"title": "Selective deposition: binding and first reactions of BuNH₂ [butylamine] on amorphous SiO₂ with 4.1 OH per nm²", "notation": "A star marks what is bound to the surface.", "series": [{"series": "Selective deposition: BuNH₂ [butylamine] on each surface", "what_changes": "the surface"}, {"series": "Selective deposition: each inhibitor on amorphous SiO₂ with 4.1 OH per nm²", "what_changes": "the inhibitor"}], "method": {"slab": "The slab was cut from a glass that the learned potential PET-MAD-S 1.6 quenched from the melt, and that r²SCAN+rVV10 relaxed to zero stress. Its lower part is held, and the cut bonds there are capped with H or OH. That potential chose which silanols to condense, and annealed the top, and r²SCAN+rVV10 then chose among several forms. For this record DFT relaxed all but the 34 held atoms of the slab's 101 (Si₂₉H₁₂O₆₀), in a periodic cell of 12.05 by 12.04 Å at 91° (1.45 nm²) that is 32.5 Å high.", "dft": "Plane-wave PAW DFT, with a cutoff of 540 eV (around which the plane waves fade out), the Γ point alone, Gaussian smearing of 0.01 eV and a dipole correction. Each gas is one molecule in a box, at the same cutoff. Structures were converged on r²SCAN+rVV10's own forces, to 0.03 eV/Å unless a doubt says otherwise, by our optimiser, in which a learned potential only chooses the next point. Each energy is then a single point with a search for lower electronic states, magnetic ones included. The values in HSE06-D3(BJ), optB88-vdW, rev-vdW-DF2 and ωB97M-V are such single points on r²SCAN+rVV10's structures, and not those methods' own minima or saddles.", "search_for_poses": "Poses of the whole molecule were proposed by the learned potential PET-MAD-S 1.6.0 and another learned potential, from 240 starts and by brief heating. DFT relaxed 7 of the lowest. The bound state is the lowest that stayed whole, of those and of the reactions' own starts, and a lower one may exist.", "search_for_reactions": "The sorts of reaction were chosen by rule, from the molecule's groups and the face's sites. Each was searched with the potential PET-MAD (PET-MAD-S 1.6, learned from r²SCAN without spin), with D3(BJ) added, from many docked starts at a few sites of each kind and from the lowest poses, by climbing from half-made bonds and by driving them. A second search with a learned potential proposed further paths. DFT followed the likeliest paths of the likeliest sorts, going by their tops and by how firmly their products are held. A product is its own path's, and a lower one may lie at another site. A saddle has a negative curvature in DFT, and was followed down on both sides. No barrier was searched for between the gas, the bound state and a path's own start. A lower path, or another reaction altogether, may exist.", "warnings": "The optimiser's points go through the program's interface for dynamics, which can warn of a trajectory's energy whenever the search jumps to an unrelated structure. A real change of electronic state at a given structure shows against its single point, and is then listed as a doubt.", "states": "All of these are r²SCAN+rVV10's, unless a key names another method. An atom's number is its place in the cell, and a bonded neighbour is any atom within about 1.3 times the sum of the covalent radii, which at a saddle can be a mere contact. Energies count from the surface before the step, with any arriving gas far away. An imaginary wavenumber is from DFT's curvature along a direction that the optimiser's model gave, so its size is a lower limit. A slab's gap and edges are those of the whole thin slab at its k-points, surface states and underside included, so they aren't the material's own. Where a molecule has no bound empty level, its LUMO is a state of its box. The dipole is the whole cell's, and is positive where its positive end is on top. Lists of vibrations hold the other atoms still, and so can give a smaller imaginary one. Positions are those of the molecule and the atoms that hold it, with the vacuum along +z."}, "known_errors": ["This method's transition states missed our check against measurements: r²SCAN+rVV10 put 18 of 19, mostly of small molecules on silicon and metals, lower against the gas than experiments do, and was off by 0.38 eV on average (76% of their mean size, or 3.7 decades in a rate at 250 °C), and rev-vdW-DF2 by 0.30 eV (59%). A second check judged r²SCAN+rVV10's mean errors by pass marks that we fixed beforehand. Its measurements are mostly of small molecules, and its desorptions mostly of weakly bound ones, near 200 K. The 55 free-energy barriers to desorption from metals were 22% off, mostly too high, which passes, but is no better than guessing one value for all (rev-vdW-DF2 was 30% off, mostly too low, and misses). Without Au and Ag r²SCAN+rVV10's error is 32%, which would miss. The 31 on bare oxides and graphite were 18% off, which passes (rev-vdW-DF2 was 29% off, and misses). The 20 prefactors of desorption were 1.5 decades off, mostly too high, which only just passes, but is no better than guessing one value for all. The 16 free-energy barriers to a first reaction on metals were 26% off, mostly too low, which misses (rev-vdW-DF2 was 26% off, mostly too low, and misses). The 14 free-energy barriers to a layer's decomposition on metals were 51% off, mostly too high, which misses, and is no better than guessing one value for all (rev-vdW-DF2 was 50% off, and misses). The worst was four times too high, in a perfect layer that left its fragments no free site, and 3 more layers gave no value. The 10 chances that a precursor reacts at a collision were 4.2 decades off, too high in 8, which misses, and is no better than guessing one value for all (rev-vdW-DF2 was 4.0 decades off, too high in 8, and misses). About half of those references are our estimates from the dose that saturates a face, whereas the calculation is for its best site. The 12 chances that H₂ or CH₄ reacts at a collision with a metal were 1.6 decades off, too high in 12, which passes (rev-vdW-DF2 was 1.0 decades off, too high in 10, and passes). The 43 full layers' densities were 27% off, which misses. On metals the outcome was right for 42 of 43 molecules that react on heating, and 18 of 27 that leave whole, which misses. Another 5 of its slowest cases hadn't ended. No rate was checked for a precursor of Mo, Ru or Hf, on a native oxide, or for any precursor on a layer.", "In r²SCAN+rVV10, 39 bound states moved by 0.02 eV on average (1% of the binding), and by 0.2 eV at most. The tops of 34 fastest reactions moved by 0.11 eV (11% of the barrier): four were lower by 0.1 to 0.5 eV, and three were higher, the worst by 0.8 and 1.2 eV. Once a slower reaction's top fell by 0.5 eV, which made it the fastest. Both searches share their potentials and their rules for sites, so they can miss the same path.", "Outside the rates, energies are electronic ones, extrapolated to no smearing, with no zero-point, thermal or entropy terms and no spin–orbit coupling. They hold for this slab and coverage, and the slab's size wasn't varied for this case.", "The face is one ideal slab, without steps, defects or impurities other than any that its description names, and it carries one such molecule in each cell.", "These are calculated steps on ideal slabs, and no forecast of whether or where a film grows, even where the methods agree. A rule that we built on such steps called 22 of 50 published cases of selective deposition rightly (44%), where always saying “no selectivity” gets 25.", "The SiO₂ slab isn't in its lowest form. The values here count from the slab as it was prepared, unless they say otherwise."], "doubts": ["This is one patch of 1.5 nm² of one glass, whose sites differ from each other and from other patches'. It has strained small rings, and hollows about 5 Å deep."], "binding": {"value": {"quantity": "adsorption energy, which is negative where it binds. With its sign turned it's the barrier to desorption, if none lies in the way of adsorption", "eV": {"r²SCAN+rVV10": -1.31, "HSE06-D3(BJ)": -1.35, "optB88-vdW": -1.5, "rev-vdW-DF2": -1.29, "ωB97M-V": -1.23}, "agreement": "The slab's 5 methods with dispersion agree on the sign, and span 0.27 eV, or 21% of r²SCAN+rVV10's value."}, "relaxed_poses_above_the_lowest_in_r²SCAN+rVV10_eV": "0.00, 0.08, 0.11, 0.13, 0.13, 0.18, 0.32. These are the relaxations' own energies, before any search for a lower magnetic state.", "held_by": "1 hydrogen bond between its N and the face's H and 1 hydrogen bond between its H and the face's O", "shortest_distances_Å": {"its N to the face's H": 1.41, "its H to the face's O": 2.0}, "states": {"the surface alone": {"bonded_neighbours_Å": {"O92": "H93 0.96, Si71 1.62", "H101": "O100 0.96"}, "bader_charges_e": {"O92": -1.44, "H101": 0.62}, "gap_eV": {"r²SCAN+rVV10": 6.22, "HSE06-D3(BJ)": 7.34}, "band_edges_from_the_vacuum_eV": {"r²SCAN+rVV10": {"highest_filled": -8.15, "lowest_empty": -1.93}, "HSE06-D3(BJ)": {"highest_filled": -9.09, "lowest_empty": -1.75}}, "dipole_e_Å": -0.49}, "the free molecule": {"bonded_neighbours_Å": {"N106": "H116 1.01, H117 1.01, C105 1.46", "H117": "N106 1.01"}, "bader_charges_e": {"N106": -1.04, "H117": 0.34}, "homo_lumo_gap_eV": {"r²SCAN+rVV10": 5.47, "HSE06-D3(BJ)": 5.94}}, "the bound molecule": {"bonded_neighbours_Å": {"O92": "H93 0.96, Si71 1.63", "H101": "O100 1.11", "N106": "H116 1.02, H117 1.02, C105 1.48", "H117": "N106 1.02"}, "bader_charges_e": {"O92": -1.44, "H101": 0.61, "N106": -1.1, "H117": 0.43, "sum over the atoms from the gas": 0.15}, "gap_eV": {"r²SCAN+rVV10": 5.41, "HSE06-D3(BJ)": 6.38}, "dipole_e_Å": -0.43}}, "vibrations": {"method": "r²SCAN+rVV10, harmonic, with imaginary wavenumbers written as negative", "moving_atoms": "C4H13NO", "zero_point_energy_less_the_reactants_eV": 0.03, "wavenumbers_per_cm": [3873, 3511, 3431, 3107, 3091, 3064, 3058, 3031, 3020, 3007, 3000, 2992, 1652, 1513, 1503, 1496, 1489, 1479, 1468, 1433, 1401, 1386, 1354, 1348, 1330, 1313, 1270, 1225, 1212, 1178, 1098, 1074, 1054, 1024, 956, 943, 857, 853, 827, 737, 727, 523, 462, 359, 298, 268, 263, 256, 238, 165, 154, 115, 91, 79, 68, 54, 34]}, "positions_Å": "Si71 -1.76 0.67 14.44; O92 -0.81 0.87 15.75; H93 -0.87 0.22 16.46; O100 -0.91 5.27 15.78; H101 -0.15 4.47 15.70; C102 4.82 5.10 14.87; C103 3.84 4.04 15.34; C104 2.85 4.59 16.36; C105 1.78 3.60 16.78; N106 0.79 3.42 15.69; H107 4.30 5.93 14.38; H108 5.38 5.52 15.71; H109 5.54 4.69 14.15; H110 3.32 3.62 14.48; H111 4.39 3.21 15.80; H112 2.37 5.50 15.96; H113 3.40 4.92 17.25; H114 2.24 2.65 17.05; H115 1.23 3.97 17.65; H116 1.27 3.34 14.80; H117 0.27 2.55 15.82"}, "reactions": [{"sort": "condensation of its N–H with the face's O–H group", "equation": "OH* + BuNH₂ → C₄H₁₀N* + H₂O", "reacting_bonds": {"where_the_path's_search_began": "in place of an OH bonded to one Si, with the molecule's proton passed on by an OH bonded to one Si", "bonds_to_form": ["Si74–N106", "H116–O96", "H97–O98"], "bonds_to_break": ["N106–H116", "O96–H97", "Si74–O98"]}, "outcome": "Two saddles were found on the path. The product has a lower form, which a learned potential found and DFT relaxed, and the way to it wasn't calculated. DFT relaxed another start at this site to a minimum with the by-product still adsorbed, and that gives the products on the surface. No way to it was joined.", "doubts": ["Some of these results are doubtful; see the notes after them."], "values": [{"quantity": "barrier, from the bound molecule to the highest saddle", "eV": {"r²SCAN+rVV10": 1.67, "HSE06-D3(BJ)": 1.78, "optB88-vdW": 1.77, "rev-vdW-DF2": 1.64, "ωB97M-V": 1.69}, "agreement": "The slab's 5 methods with dispersion span 0.14 eV, or 8% of r²SCAN+rVV10's value."}, {"quantity": "energy of the highest saddle, from the reactants apart", "eV": {"r²SCAN+rVV10": 0.35, "HSE06-D3(BJ)": 0.43, "optB88-vdW": 0.27, "rev-vdW-DF2": 0.36, "ωB97M-V": 0.46}, "agreement": "The slab's 5 methods with dispersion agree on the sign, and span 0.19 eV, or 54% of r²SCAN+rVV10's value."}, {"quantity": "reaction energy with all the products on the surface, from the reactants apart", "eV": {"r²SCAN+rVV10": -0.24, "HSE06-D3(BJ)": -0.27, "optB88-vdW": -0.38, "rev-vdW-DF2": -0.25, "ωB97M-V": -0.23}, "agreement": "The slab's 5 methods with dispersion agree on the sign, and span 0.15 eV, or 62% of r²SCAN+rVV10's value."}, {"quantity": "reaction energy with the by-product in the gas, from the reactants apart", "eV": {"r²SCAN+rVV10": 0.26, "HSE06-D3(BJ)": 0.19, "optB88-vdW": 0.15, "rev-vdW-DF2": 0.23, "ωB97M-V": 0.23}, "agreement": "The slab's 5 methods with dispersion agree on the sign, and span 0.11 eV, or 42% of r²SCAN+rVV10's value."}, {"quantity": "the same, with the product in its settled form", "eV": {"r²SCAN+rVV10": 0.15, "HSE06-D3(BJ)": 0.05, "optB88-vdW": -0.06, "rev-vdW-DF2": 0.1, "ωB97M-V": 0.1}, "agreement": "The slab's 5 methods with dispersion disagree on the sign, and span 0.21 eV, or 140% of r²SCAN+rVV10's value."}, {"quantity": "desorption energy of the by-product, which includes the surface's relaxation afterwards, with no barrier searched for", "eV": {"r²SCAN+rVV10": 0.5, "HSE06-D3(BJ)": 0.46, "optB88-vdW": 0.53, "rev-vdW-DF2": 0.47, "ωB97M-V": 0.46}, "agreement": "The slab's 5 methods with dispersion agree on the sign, and span 0.07 eV, or 14% of r²SCAN+rVV10's value."}], "notes": ["Where two minima follow each other on the path, the saddle between them wasn't located. They can differ in conformation or in bonding."], "states": [{"state": "the path's start", "is": "a minimum", "energy_eV": -0.15, "lengths_Å": {"Si74–N106": 1.94, "H116–O96": 1.89, "H97–O98": 1.66, "N106–H116": 1.03, "O96–H97": 0.99, "Si74–O98": 1.73}, "bonded_neighbours_Å": {"Si74": "O77 1.64, O63 1.68, O98 1.73, O78 1.76, N106 1.94", "O96": "H97 0.99, Si72 1.61", "H97": "O96 0.99", "O98": "H99 0.96, Si74 1.73", "N106": "H117 1.02, H116 1.03, C105 1.51, Si74 1.94", "H116": "N106 1.03"}, "bader_charges_e": {"Si74": 3.32, "O96": -1.5, "H97": 0.65, "O98": -1.38, "N106": -1.3, "H116": 0.46, "sum over the atoms from the gas": 0.06}, "gap_eV": {"r²SCAN+rVV10": 5.92, "HSE06-D3(BJ)": 6.97}, "dipole_e_Å": 0.24}, {"state": "saddle 1", "is": "a saddle", "energy_eV": 0.35, "lengths_Å": {"Si74–N106": 1.81, "H116–O96": 1.24, "H97–O98": 1.03, "N106–H116": 1.24, "O96–H97": 1.53, "Si74–O98": 1.99}, "angles_deg": {"H116–N106–Si74": 101, "O98–Si74–N106": 81, "N106–H116–O96": 160, "H97–O96–H116": 80, "O96–H97–O98": 154, "Si74–O98–H97": 103}, "imaginary_wavenumber_per_cm": 587, "bonded_neighbours_Å": {"Si74": "O77 1.63, O63 1.65, O78 1.72, O98 1.99, N106 1.81", "O96": "H116 1.24, Si72 1.59", "H97": "O98 1.03", "O98": "H99 0.96, H97 1.03, Si74 1.99", "N106": "H117 1.02, H116 1.24, C105 1.50, Si74 1.81", "H116": "O96 1.24, N106 1.24"}, "bader_charges_e": {"Si74": 3.32, "O96": -1.53, "H97": 0.66, "O98": -1.28, "N106": -1.47, "H116": 0.58}, "gap_eV": {"r²SCAN+rVV10": 5.58, "HSE06-D3(BJ)": 6.53}, "dipole_e_Å": 0.07}, {"state": "intermediate 1", "is": "a minimum", "energy_eV": 0.22, "lengths_Å": {"Si74–N106": 1.73, "H116–O96": 1.0, "H97–O98": 0.99, "N106–H116": 1.7, "O96–H97": 1.78, "Si74–O98": 2.14}}, {"state": "saddle 2", "is": "a saddle", "energy_eV": 0.23, "lengths_Å": {"Si74–N106": 1.72, "H116–O96": 1.0, "H97–O98": 0.98, "N106–H116": 1.7, "O96–H97": 1.9, "Si74–O98": 2.49}, "angles_deg": {"H116–N106–Si74": 103, "O98–Si74–N106": 78, "N106–H116–O96": 155, "H97–O96–H116": 83, "O96–H97–O98": 149, "Si74–O98–H97": 101}, "imaginary_wavenumber_per_cm": 41, "bonded_neighbours_Å": {"Si74": "O77 1.62, O63 1.65, O78 1.68, N106 1.72", "O96": "H116 1.00, Si72 1.60", "H97": "O98 0.98", "O98": "H99 0.96, H97 0.98", "N106": "H117 1.02, C105 1.48, Si74 1.72", "H116": "O96 1.00"}, "bader_charges_e": {"Si74": 3.31, "O96": -1.51, "H97": 0.62, "O98": -1.19, "N106": -1.56, "H116": 0.64}, "gap_eV": {"r²SCAN+rVV10": 5.02, "HSE06-D3(BJ)": 5.94}, "dipole_e_Å": -0.13}, {"state": "intermediate 2", "is": "a minimum", "energy_eV": 0.22, "lengths_Å": {"Si74–N106": 1.7, "H116–O96": 0.99, "H97–O98": 0.97, "N106–H116": 1.71, "O96–H97": 2.01, "Si74–O98": 3.08}}, {"state": "the path's end", "is": "a minimum", "energy_eV": 0.22, "lengths_Å": {"Si74–N106": 1.7, "H116–O96": 0.99, "H97–O98": 0.97, "N106–H116": 1.71, "O96–H97": 1.97, "Si74–O98": 3.38}, "bonded_neighbours_Å": {"Si74": "O77 1.62, O63 1.64, O78 1.65, N106 1.70", "O96": "H116 0.99, Si72 1.60", "H97": "O98 0.97", "O98": "H99 0.96, H97 0.97", "N106": "H117 1.02, C105 1.48, Si74 1.70", "H116": "O96 0.99"}, "bader_charges_e": {"Si74": 3.32, "O96": -1.51, "H97": 0.6, "O98": -1.18, "N106": -1.57, "H116": 0.64}, "gap_eV": {"r²SCAN+rVV10": 5.06, "HSE06-D3(BJ)": 6.0}, "dipole_e_Å": -0.2}, {"state": "the surface after the step", "is": "a minimum", "lengths_Å": {"Si74–N106": 1.71, "H116–O96": 1.0, "N106–H116": 1.63}, "bonded_neighbours_Å": {"Si74": "O77 1.61, O78 1.62, O63 1.64, N106 1.71", "O96": "H116 1.00, Si72 1.60", "N106": "H117 1.01, C105 1.49, Si74 1.71", "H116": "O96 1.00"}, "bader_charges_e": {"Si74": 3.32, "O96": -1.52, "N106": -1.55, "H116": 0.64}, "gap_eV": {"r²SCAN+rVV10": 5.3, "HSE06-D3(BJ)": 6.24}, "band_edges_from_the_vacuum_eV": {"r²SCAN+rVV10": {"highest_filled": -6.98, "lowest_empty": -1.68}, "HSE06-D3(BJ)": {"highest_filled": -7.73, "lowest_empty": -1.49}}, "dipole_e_Å": -0.29}, {"state": "the leaving gas", "is": "a molecule of H₂O", "lengths_Å": {"H97–O98": 0.96}, "bonded_neighbours_Å": {"H97": "O98 0.96", "O98": "H99 0.96, H97 0.96"}, "bader_charges_e": {"H97": 0.57, "O98": -1.14}, "homo_lumo_gap_eV": {"r²SCAN+rVV10": 7.22, "HSE06-D3(BJ)": 7.97}}, {"state": "the settled product", "bonded_neighbours_Å": {"Si74": "O77 1.61, O78 1.63, O63 1.64, N106 1.71", "O96": "H116 1.01, Si72 1.61", "N106": "H117 1.01, C105 1.49, Si74 1.71", "H116": "O96 1.01"}, "bader_charges_e": {"Si74": 3.32, "O96": -1.52, "N106": -1.54, "H116": 0.64}, "gap_eV": {"r²SCAN+rVV10": 5.35, "HSE06-D3(BJ)": 6.3}, "dipole_e_Å": -0.35}, {"state": "the products together on the surface", "bonded_neighbours_Å": {"Si74": "O77 1.61, O78 1.63, O63 1.64, N106 1.71", "O96": "H116 1.02, Si72 1.60", "H97": "O98 0.97", "O98": "H99 0.96, H97 0.97", "N106": "H117 1.01, C105 1.49, Si74 1.71", "H116": "O96 1.02"}, "bader_charges_e": {"Si74": 3.32, "O96": -1.53, "H97": 0.6, "O98": -1.2, "N106": -1.54, "H116": 0.64}, "gap_eV": {"r²SCAN+rVV10": 5.25, "HSE06-D3(BJ)": 6.25}, "dipole_e_Å": -0.37}], "vibrations_at_its_top": {"method": "r²SCAN+rVV10, harmonic, with imaginary wavenumbers written as negative", "moving_atoms": "C4H14NO3Si", "zero_point_energy_less_the_reactants_eV": -0.02, "wavenumbers_per_cm": [3870, 3816, 3440, 3109, 3100, 3093, 3070, 3042, 3034, 3017, 3013, 2997, 2569, 1743, 1583, 1510, 1501, 1496, 1484, 1472, 1448, 1437, 1402, 1395, 1379, 1344, 1325, 1285, 1248, 1154, 1137, 1116, 1081, 1040, 986, 963, 940, 910, 878, 847, 842, 830, 765, 740, 719, 672, 600, 530, 485, 477, 448, 399, 341, 307, 298, 282, 270, 257, 244, 239, 228, 202, 168, 117, 97, 71, 44, 24, -561]}, "positions_Å": {"saddle 1": "O63 7.17 2.74 13.47; Si72 8.13 6.32 14.79; Si74 7.35 1.94 14.90; O77 6.20 0.80 15.11; O78 8.58 0.80 14.54; O96 7.79 5.01 15.62; H97 6.53 4.15 15.53; O98 6.01 3.26 15.55; H99 5.29 3.32 14.92; C102 8.72 -1.00 18.76; C103 8.04 0.11 17.97; C104 8.48 1.50 18.43; C105 7.84 2.64 17.66; N106 8.31 2.70 16.23; H107 9.81 -0.94 18.64; H108 8.49 -0.93 19.82; H109 8.40 -1.98 18.40; H110 8.27 -0.02 16.91; H111 6.95 0.03 18.06; H112 9.57 1.58 18.37; H113 8.22 1.63 19.48; H114 6.76 2.55 17.66; H115 8.09 3.60 18.11; H116 8.26 3.90 15.91; H117 9.27 2.37 16.21", "the surface after the step": "O63 7.11 2.78 13.53; Si72 8.32 6.26 14.69; Si74 7.38 1.84 14.85; O77 6.24 0.70 14.86; O78 8.78 1.03 14.92; O96 8.69 4.89 15.44; C102 4.08 1.01 18.91; C103 4.83 1.48 17.67; C104 5.24 2.94 17.76; C105 5.91 3.50 16.51; N106 7.22 2.86 16.21; H107 4.70 1.13 19.81; H108 3.17 1.59 19.06; H109 3.80 -0.04 18.84; H110 5.72 0.85 17.52; H111 4.21 1.33 16.78; H112 5.90 3.09 18.62; H113 4.35 3.55 17.95; H114 5.26 3.37 15.64; H115 6.07 4.58 16.63; H116 8.08 4.14 15.71; H117 7.70 2.56 17.05"}, "notes_on_the_results": {"doubts": ["Another proposed path, which might be lower, came to nothing in DFT. The path has a hump, at which no saddle was found."]}}, {"sort": "scission of its N–H bond", "equation": "BuNH₂ → C₄H₁₀N* + H*, by N–H scission, opening one of the face's Si–O bonds", "reacting_bonds": {"where_the_path's_search_began": "with the molecule's H brought to an O atom bonded to two Si, and its N to a Si atom bonded to four O, across the bond between those", "bonds_to_form": ["H116–O89", "N106–Si62"], "bonds_to_break": ["N106–H116", "O89–Si62"]}, "outcome": "One saddle was found on the path.", "values": [{"quantity": "barrier, from the bound molecule to the highest saddle", "eV": {"r²SCAN+rVV10": 1.56, "HSE06-D3(BJ)": 1.58, "optB88-vdW": 1.66, "rev-vdW-DF2": 1.65, "ωB97M-V": 1.54}, "agreement": "The slab's 5 methods with dispersion span 0.12 eV, or 8% of r²SCAN+rVV10's value."}, {"quantity": "energy of the highest saddle, from the reactants apart", "eV": {"r²SCAN+rVV10": 0.25, "HSE06-D3(BJ)": 0.23, "optB88-vdW": 0.16, "rev-vdW-DF2": 0.36, "ωB97M-V": 0.31}, "agreement": "The slab's 5 methods with dispersion agree on the sign, and span 0.20 eV, or 80% of r²SCAN+rVV10's value."}, {"quantity": "reaction energy with all the products on the surface, from the reactants apart", "eV": {"r²SCAN+rVV10": -0.61, "HSE06-D3(BJ)": -0.64, "optB88-vdW": -0.65, "rev-vdW-DF2": -0.41, "ωB97M-V": -0.67}, "agreement": "The slab's 5 methods with dispersion agree on the sign, and span 0.26 eV, or 43% of r²SCAN+rVV10's value."}], "states": [{"state": "the saddle", "is": "a saddle", "energy_eV": 0.25, "lengths_Å": {"H116–O89": 1.31, "N106–Si62": 1.78, "N106–H116": 1.22, "O89–Si62": 2.53}, "angles_deg": {"N106–H116–O89": 152, "Si62–O89–H116": 55, "H116–N106–Si62": 86, "O89–Si62–N106": 67}, "imaginary_wavenumber_per_cm": 849, "bonded_neighbours_Å": {"Si62": "O68 1.60, O56 1.61, O49 1.62, N106 1.78", "O89": "Si75 1.58", "N106": "H117 1.02, H116 1.22, C105 1.49, Si62 1.78", "H116": "N106 1.22"}, "bader_charges_e": {"Si62": 3.32, "O89": -1.54, "N106": -1.5, "H116": 0.54, "sum over the atoms from the gas": -0.05}, "gap_eV": {"r²SCAN+rVV10": 5.49, "HSE06-D3(BJ)": 6.46}, "dipole_e_Å": -0.3}, {"state": "the path's end", "is": "a minimum", "energy_eV": -0.61, "lengths_Å": {"H116–O89": 0.97, "N106–Si62": 1.68, "N106–H116": 3.08, "O89–Si62": 3.25}, "bonded_neighbours_Å": {"Si62": "O56 1.61, O68 1.62, O49 1.66, N106 1.68", "O89": "H116 0.97, Si75 1.61", "N106": "H117 1.01, C105 1.47, Si62 1.68", "H116": "O89 0.97"}, "bader_charges_e": {"Si62": 3.32, "O89": -1.52, "N106": -1.59, "H116": 0.66, "sum over the atoms from the gas": -0.08}, "gap_eV": {"r²SCAN+rVV10": 4.87, "HSE06-D3(BJ)": 5.78}, "dipole_e_Å": -0.5}]}], "rates": {"about": "Rates are by transition-state theory, from each named method's energies on r²SCAN+rVV10's structures, with a value for each temperature. The spread is the range of the methods' logarithms. rev-vdW-DF2 and optB88-vdW are close kin, so their agreement shows little. Gases are ideal, with their translation, rigid rotation, symmetry number and spin. Calculated vibrations are r²SCAN+rVV10's harmonic ones, of the whole molecule and of the surface's light atoms that it engages. A small imaginary one counts as real, and any under 50 cm⁻¹ is raised to that. Estimated vibrations come from a rule of ours, which turns a gas's rigid motions into soft vibrations and is fitted to calculated ones, so their prefactors are only typical ones. On 919 calculated states, most of them outside that fit, it misses the free energy's thermal part by 12% on average (about 13-fold in a rate at 280 °C), and by far more with bulky ligands, so it's shifted to match a like calculated state where there is one. Every site is taken to cover 0.2 nm², to match the calculated one, to ignore its neighbours and to trap each molecule that strikes it while it's empty. Desorption follows from that by detailed balance. “At once” marks a constant over kT/h, about 10¹³ s⁻¹, where this theory fails and no spread is given. A reaction's rate is how fast an unreacted site is converted for good, if that were its only reaction. A product can fall back until its by-product leaves, or until a further step uses it up, which is assumed to take a second. Only the time that a site spends unreacted is counted, so a rate can exceed that step's. The rate includes the wait for a molecule, so it can't exceed the collisions, and methods that all reach that limit may still differ on the barrier. Tunnelling, other conformers and a weakly bound molecule's free gliding are left out, so the spread isn't the whole error. These are single steps on an ideal face, and not rates of growth.", "celsius": [150, 250, 350, 450], "gas_pressure_Pa": 10, "log10_collisions_with_a_site_per_second": [4.5, 4.4, 4.4, 4.4], "the_whole_molecule": {"vibrations": "calculated", "entropy_of_adsorption_J_per_mol_K_at_250_C_and_1_bar": -193, "desorption": {"log10_prefactor_per_second_at_250_C": 18.3, "arrhenius_activation_energy_eV_at_250_C": {"r²SCAN+rVV10": 1.25, "rev-vdW-DF2": 1.23, "optB88-vdW": 1.44, "HSE06-D3(BJ)": 1.3, "ωB97M-V": 1.17}, "log10_rate_constant_per_second": {"r²SCAN+rVV10": [3.4, 6.2, 8.2, 9.5], "rev-vdW-DF2": [3.6, 6.5, 8.3, 9.7], "optB88-vdW": [1.1, 4.4, 6.6, 8.2], "HSE06-D3(BJ)": [2.9, 5.8, 7.8, 9.2], "ωB97M-V": [4.3, 7.0, 8.8, 10.1], "spread": [3.2, 2.6, 2.2, 1.9]}}, "log10_share_of_sites_taken_if_it_did_not_react": {"r²SCAN+rVV10": [0.0, -1.8, -3.8, -5.2], "rev-vdW-DF2": [-0.1, -2.0, -4.0, -5.3], "optB88-vdW": [0.0, -0.3, -2.2, -3.9], "HSE06-D3(BJ)": [0.0, -1.4, -3.4, -4.9], "ωB97M-V": [-0.2, -2.6, -4.4, -5.7], "spread": [0.2, 2.3, 2.2, 1.8]}}, "reactions": [{"equation": "OH* + BuNH₂ → C₄H₁₀N* + H₂O", "vibrations": "calculated", "over_its_transition_state_from_the_bound_molecule": {"log10_prefactor_per_second_at_250_C": 12.5, "arrhenius_activation_energy_eV_at_250_C": {"r²SCAN+rVV10": 1.63, "rev-vdW-DF2": 1.6, "optB88-vdW": 1.73, "HSE06-D3(BJ)": 1.74, "ωB97M-V": 1.65}, "log10_rate_constant_per_second": {"r²SCAN+rVV10": [-6.9, -3.2, -0.7, 1.1], "rev-vdW-DF2": [-6.6, -3.0, -0.5, 1.3], "optB88-vdW": [-8.2, -4.2, -1.5, 0.4], "HSE06-D3(BJ)": [-8.2, -4.3, -1.6, 0.3], "ωB97M-V": [-7.2, -3.5, -0.9, 0.9], "spread": [1.6, 1.3, 1.1, 1.0]}}, "log10_reverse_rate_constant_per_second": {"r²SCAN+rVV10": [4.3, 5.5, 6.3, 6.9], "rev-vdW-DF2": [4.2, 5.4, 6.2, 6.8], "optB88-vdW": [3.7, 5.0, 5.9, 6.5], "HSE06-D3(BJ)": [3.1, 4.5, 5.5, 6.2], "ωB97M-V": [3.1, 4.6, 5.5, 6.2], "spread": [1.2, 1.0, 0.8, 0.7]}, "desorption_of_its_by_product": {"log10_prefactor_per_second_at_250_C": 14.9, "arrhenius_activation_energy_eV_at_250_C": {"r²SCAN+rVV10": 0.39, "rev-vdW-DF2": 0.36, "optB88-vdW": 0.42, "HSE06-D3(BJ)": 0.35, "ωB97M-V": 0.35}, "log10_rate_constant_per_second": {"r²SCAN+rVV10": [10.2, 11.1, 11.7, 12.1], "rev-vdW-DF2": [10.6, 11.4, 12.0, 12.4], "optB88-vdW": [9.9, 10.9, 11.5, 12.0], "HSE06-D3(BJ)": [10.8, 11.6, 12.1, 12.5], "ωB97M-V": [10.7, 11.5, 12.1, 12.4], "spread": [0.9, 0.7, 0.6, 0.5]}}, "log10_chance_that_a_colliding_molecule_reacts_before_it_leaves": {"r²SCAN+rVV10": [-10.2, -9.4, -8.8, -8.4], "rev-vdW-DF2": [-10.3, -9.4, -8.8, -8.4], "optB88-vdW": [-9.3, -8.6, -8.2, -7.8], "HSE06-D3(BJ)": [-11.1, -10.1, -9.4, -8.9], "ωB97M-V": [-11.5, -10.5, -9.7, -9.1], "spread": [2.2, 1.9, 1.5, 1.3]}, "log10_rate_per_site_per_second_if_it_were_the_only_reaction": {"r²SCAN+rVV10": [-6.9, -5.0, -4.4, -4.0], "rev-vdW-DF2": [-6.7, -5.0, -4.5, -4.0], "optB88-vdW": [-8.2, -4.5, -3.8, -3.5], "HSE06-D3(BJ)": [-8.3, -5.7, -5.0, -4.5], "ωB97M-V": [-7.5, -6.0, -5.3, -4.8], "spread": [1.6, 1.5, 1.5, 1.3]}}, {"equation": "BuNH₂ → C₄H₁₀N* + H*, by N–H scission, opening one of the face's Si–O bonds", "note": "By r²SCAN+rVV10 at 150 °C its product mostly falls back, so its rate rests on the assumed further step, and would be higher if that is quicker.", "vibrations": "calculated and estimated", "over_its_transition_state_from_the_bound_molecule": {"log10_prefactor_per_second_at_250_C": 12.5, "log10_rate_constant_per_second": {"r²SCAN+rVV10": [-5.7, -2.2, 0.1, 1.8], "rev-vdW-DF2": [-6.7, -3.0, -0.5, 1.3], "optB88-vdW": [-6.8, -3.2, -0.6, 1.2], "HSE06-D3(BJ)": [-5.9, -2.4, 0.0, 1.7], "ωB97M-V": [-5.4, -2.0, 0.3, 2.0], "spread": [1.4, 1.2, 0.9, 0.8]}}, "log10_rate_per_site_per_second_if_it_were_the_only_reaction": {"r²SCAN+rVV10": [-8.7, -9.0, -9.9, -10.6], "rev-vdW-DF2": [-10.8, -10.9, -11.5, -11.9], "optB88-vdW": [-10.4, -8.8, -9.5, -10.2], "HSE06-D3(BJ)": [-8.8, -8.7, -9.6, -10.3], "ωB97M-V": [-7.3, -8.4, -9.4, -10.1], "spread": [3.5, 2.5, 2.1, 1.8]}}]}, "run_times": ["placing of the adsorbate's starts, by geometry alone: 4 s on 4 vCPUs (Intel Xeon).", "relaxations with a learned potential, and not DFT, 2 runs (117 atoms): 2 to 44 s each on one shared H100.", "anneals by molecular dynamics, and relaxations with a learned potential, and not DFT, 3 runs (114 to 117 atoms): 36 to 70 s each on one shared H100.", "search for poses with the learned potential PET-MAD-S 1.6.0 and D3 (117 atoms): 1,293 s on 16 vCPUs (Intel Xeon).", "r²SCAN+rVV10 relaxation, with the learned potential PET-MAD choosing the steps, 15 runs (101 to 117 atoms): 36 to 163 s each on 16 vCPUs (AMD EPYC, Intel Xeon).", "r²SCAN+rVV10 single point, with a search for lower electronic states, 18 runs (101 to 117 atoms): 47 to 121 s each on 16 vCPUs (AMD EPYC, Intel Xeon).", "r²SCAN+rVV10 relaxation of a molecule in the DFT code, with the learned potential PET-MAD choosing the steps, 2 runs (3 to 16 atoms): 21 to 32 s each on 8 vCPUs (AMD EPYC).", "r²SCAN+rVV10 single point of a molecule in the DFT code, with a search for lower electronic states, 2 runs (3 to 16 atoms): 27 to 31 s each on 8 vCPUs (AMD EPYC).", "search for the step's paths with the learned potential PET-MAD and D3(BJ), 2 runs (117 atoms): 6,931 to 7,707 s each on 16 vCPUs (AMD EPYC).", "first guesses at the step's saddles with the learned potential PET-MAD and D3(BJ), 2 runs (117 atoms): 514 to 678 s each on 16 vCPUs (AMD EPYC).", "searches for saddles and their ends with a learned potential, and not DFT, 6 runs (117 atoms): 12 to 596 s each on one shared H100.", "turning groups about their bonds, with no energies, 2 runs: 2 to 3 s each on 4 vCPUs (AMD EPYC).", "checks of the proposed structures with the learned potential PET-MAD and D3(BJ), 2 runs (117 atoms): 1,307 to 2,322 s each on 8 vCPUs (AMD EPYC).", "r²SCAN+rVV10 search for saddles and their ends in the DFT code, with the learned potential PET-MAD choosing the steps, 3 runs (117 atoms): 1,733 to 4,793 s each on 16 vCPUs (AMD EPYC, Intel Xeon).", "rev-vdW-DF2 single point of a molecule in the DFT code, with a search for lower electronic states, 2 runs (3 to 16 atoms): 18 to 31 s each on 8 vCPUs (AMD EPYC, Intel Xeon).", "optB88-vdW single point of a molecule in the DFT code, with a search for lower electronic states, 2 runs (3 to 16 atoms): 18 to 25 s each on 8 vCPUs (AMD EPYC, Intel Xeon).", "HSE06-D3(BJ) single point of a molecule in the DFT code, with a search for lower electronic states, 2 runs (3 to 16 atoms): 17 to 38 s each on 8 vCPUs (AMD EPYC, Intel Xeon).", "ωB97M-V single point of a molecule in the DFT code, with a search for lower electronic states, 2 runs (3 to 16 atoms): 55 to 68 s each on 8 vCPUs (AMD EPYC, Intel Xeon).", "rev-vdW-DF2 single point, with a search for lower electronic states, 4 runs (101 to 117 atoms): 30 to 77 s each on 16 vCPUs (AMD EPYC).", "optB88-vdW single point, with a search for lower electronic states, 4 runs (101 to 117 atoms): 29 to 62 s each on 16 vCPUs (AMD EPYC).", "HSE06-D3(BJ) single point, with a search for lower electronic states, 3 runs (101 to 117 atoms): 13 to 26 s each on one H200.", "ωB97M-V single point, with a search for lower electronic states, 2 runs (101 to 117 atoms): 31 to 33 s each on one H200.", "rev-vdW-DF2 single points on 3 structures in the DFT code, with a search for lower electronic states (117 atoms): 343 s on 16 vCPUs (Intel Xeon).", "optB88-vdW single points on 3 structures in the DFT code, with a search for lower electronic states (117 atoms): 207 s on 16 vCPUs (AMD EPYC).", "HSE06-D3(BJ) single points on 3 structures in the DFT code, with a search for lower electronic states (117 atoms): 55 s on one H200.", "ωB97M-V single points on 3 structures in the DFT code, with a search for lower electronic states (117 atoms): 79 s on one H200.", "ωB97M-V single point, with a search for lower electronic states (114 atoms): 30 s on one H100.", "rev-vdW-DF2 single points on 5 structures in the DFT code, with a search for lower electronic states (117 atoms): 294 s on 16 vCPUs (AMD EPYC).", "optB88-vdW single points on 5 structures in the DFT code, with a search for lower electronic states (117 atoms): 364 s on 16 vCPUs (AMD EPYC).", "HSE06-D3(BJ) single points on 5 structures in the DFT code, with a search for lower electronic states (117 atoms): 79 s on one H200.", "ωB97M-V single points on 5 structures in the DFT code, with a search for lower electronic states (117 atoms): 3,665 s on 16 vCPUs (AMD EPYC).", "r²SCAN+rVV10 force constants by finite differences in the DFT code, 14 runs (101 to 117 atoms): 178 to 1,189 s each on 16 vCPUs (AMD EPYC, Intel Xeon).", "r²SCAN+rVV10 force constants by finite differences in the DFT code, 2 runs (3 to 16 atoms): 89 to 757 s each on 8 vCPUs (Intel Xeon).", "HSE06-D3(BJ) single point, with a search for lower electronic states (117 atoms): 240 s on 16 vCPUs (AMD EPYC).", "ωB97M-V single point, with a search for lower electronic states (117 atoms): 861 s on 16 vCPUs (Intel Xeon)."]}